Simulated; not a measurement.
{"formula": "Rb2MgBe2Se4", "space_group": "C2/m", "property": "relaxed structure and formation energy", "method": {"name": "r²SCAN", "program": "dft", "known_error": "On compounds other than oxides and halides in our tests, it missed measured formation enthalpies by 0.06 eV per atom and volumes by 1.6% on average. Its competing phases and elements may have used any of our builds. Put on one zero, their energies agreed within 0.13 meV per atom in nine of ten, but about one magnetic run in fifty ended in another state."}, "notes": ["A learned potential took the relaxation's first steps, and DFT finished it. No distortion of lower symmetry was looked for, except any that an order of spins or orbitals brings, so the crystal may be unstable against one.", "The hull is built from a list of measured and predicted phases of these elements, in the same method. Most of those were relaxed by a learned potential and then loosely by DFT, which in a few left the potential's cell as it was.", "A label such as Se1 counts that element's sites, in the structure's order.", "The formation energy is relative to bcc Rb, hcp Mg, hcp Be and trigonal Se.", "Our list of phases has no other structure of this formula, so none was compared.", "The gap in r²SCAN is typically 20 to 30% too narrow, by our tests."], "structure": {"cell": {"a": 15.083, "b": 3.852, "c": 7.878, "beta": 108.5}, "sites": [["Rb", "4i", 0.127, 0, 0.5336], ["Mg", "2a", 0, 0, 0], ["Be", "4i", 0.3252, 0, 0.024], ["Se", "4i", 0.2065, 0, 0.1529], ["Se", "4i", 0.4688, 0, 0.2099]], "relaxed_in": "r²SCAN", "before_relaxation": {"source": "a calculated one from the Alexandria database", "space_group": "C2/m", "cell": {"a": 15.255, "b": 3.871, "c": 7.93, "beta": 108.49}, "sites": [["Rb", "4i", 0.1272, 0, 0.5337], ["Mg", "2a", 0, 0, 0], ["Be", "4i", 0.3249, 0, 0.0239], ["Se", "4i", 0.2069, 0, 0.152], ["Se", "4i", 0.4681, 0, 0.2092]]}}, "values": {"formation_energy_eV_per_atom": -1.215, "energy_above_hull_meV_per_atom": 31, "cohesive_energy_eV_per_atom": 3.54, "band_gap_eV": 3.2, "gap_is_direct": true, "least_direct_gap_eV": 3.2, "density_g_per_cm3": 4.05, "volume_Å3_per_atom": 24.11, "magnetic_order": "none", "dimensions_of_bonding": 3, "is_polar": false, "nearest_neighbours_Å": {"Be–Se": 2.2, "Mg–Se": 2.68, "Rb–Se": 3.42}, "neighbours": {"Rb": "7 Se at 3.42 to 3.57 Å", "Mg": "6 Se (4 at 2.68 and 2 at 2.96 Å) [MgSe₆ octahedron, uneven bonds, angles 83 to 97°]", "Be": "4 Se (1 at 2.20, 1 at 2.32 and 2 at 2.34 Å) [BeSe₄ tetrahedron, angles 103 to 116°]", "Se1": "3 Be (1 at 2.32 and 2 at 2.34 Å), 1 Mg at 2.96 Å and 3 Rb (2 at 3.49 and 1 at 3.57 Å)", "Se2": "1 Be at 2.20 Å, 2 Mg at 2.68 Å and 4 Rb (2 at 3.42 and 2 at 3.47 Å)"}, "shortest_distances_of_other_pairs_Å": {"Be–Be": 2.91, "Mg–Be": 3.32, "Rb–Rb": 3.7, "Rb–Be": 3.84, "Mg–Mg": 3.85}, "lowest_mixture_of_other_formulas": [{"formula": "Rb2Be3Se4", "space_group": "Ibam", "share_of_atoms": 0.667, "formation_energy_eV_per_atom": -1.12, "structure_is_from": "OQMD"}, {"formula": "Rb2Mg3Se4", "space_group": "Ibam", "share_of_atoms": 0.333, "formation_energy_eV_per_atom": -1.498, "structure_is_by_analogy": true}], "energy_above_that_mixture_meV_per_atom": 31}, "notes_on_the_results": {"notes": ["Through its 6 Se, Mg shares edges with 2 Mg and 4 Be, and corners with 2 Be. Through its 4 Se, Be shares edges with 2 Mg and 2 Be, and corners with 1 Mg and 2 Be (Be–Se–Be 111°). That count leaves out Rb.", "No moments survive from a start with parallel spins.", "The band gap is direct, at Γ."]}, "run_times": {"relaxation_and_ground_state": ["The learned potential PET-MAD, first guess at the structure, which DFT may not use (9 atoms): 13 s on 4 vCPUs (AMD EPYC).", "r²SCAN single point, 2 runs (9 atoms): 14 s (48 k-points, spin-polarised) and 18 s (200 k-points) on 4 vCPUs (Intel Xeon).", "r²SCAN relaxation (9 atoms, 48 k-points, 5 steps): 13 s on 4 vCPUs (Intel Xeon).", "r²SCAN single point with band energies, 2 runs (9 atoms, 48 k-points): 10 s (bands at 22 k-points) and 17 s (bands at 86 k-points) on 4 vCPUs (Intel Xeon).", "Together these used 5.7 vCPU-minutes."]}}